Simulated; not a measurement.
{"material": "amorphous Si₇₆Al₁₆Sr₈ oxide", "family": "silicate glasses and oxynitrides", "design": {"base": "Si", "second": "Sr", "second_percent": 8, "third": "Al", "third_percent": 16, "fourth": null, "fourth_percent": 0, "nitrogen": 0}, "nominal_atomic_percent": {"Al": 5.63, "O": 64.79, "Si": 26.76, "Sr": 2.82}, "method": "One cell of this glass, which learned potentials quenched from the melt and DFT then relaxed. One cell's values scatter about the glass's. Springs kept the hot anions from pairing. So fast a quench leaves more disorder than a real glass has, and the composition may really crystallise or unmix. VASP then calculated the cells in r²SCAN+rVV10 at one k-point, without spin. A cell counts as relaxed if no force is over 0.15 eV/Å. A learned potential proposes how the ions follow a strain or a field, and directions in which it slides are pinned. That can leave one cell's modulus a fifth too high. The moduli are Voigt's averages, an upper bound. Neighbours are counted within 1.32 times the cation's usual distance to its three nearest anions, and their means are over the cations. The mean bond length averages each kind of bond's median. The formation energy is from the elements' crystals and molecules, whose runs had their own cutoff and k-meshes, with no correction. The electrons' responses are plain r²SCAN's. The spectrum is of independent electrons on a finer mesh, with the empty bands raised by HSE06's shift. Tauc's line is fitted where α is 30,000 to 200,000 per cm, and no gap is given where it ends well below the cells' lowest transitions. The index is at 633 nm, from ε∞ in a finite field, with that spectrum's dispersion.", "check_against_measurements": {"summary": "Against measurements on dense films and bulk glasses of oxides and oxynitrides, this method's mean error, and its root-mean-square error in a change, were: density 1% low and 5% (45 cases); Young's modulus 18% low and 21% (29 cases); index 1% high and 3% (34 cases); dielectric constant κ 3% low and 37% (76 cases); Tauc gap 13% low and 23% (31 cases, and 1 with no value). Over amorphous materials of all sorts, they were 1% high and 2% for 50 bond lengths, and 1% high and 13% for 53 coordination numbers. No formation energy or thermal conductivity was compared.", "properties": {"density": {"bar": "met", "least_change_taken_as_resolved": "12%"}, "Young's modulus": {"bar": "missed, with an error in a change of 21% (23% among films), against a bar of 11% and 64% for predicting no change", "least_change_taken_as_resolved": "26%"}, "refractive index": {"bar": "missed, with an error in a change of 4.1% among films, against a bar of 3.5% and 19% for predicting no change", "least_change_taken_as_resolved": "7%"}, "dielectric constant κ": {"bar": "missed, with an error in a change of 37% (45% among films), against a bar of 15% and 90% for predicting no change", "least_change_taken_as_resolved": "57%"}, "Tauc gap": {"bar": "missed, with an error in a change of 23%, against a bar of 9% and 39% for predicting no change", "least_change_taken_as_resolved": "26%"}, "mean bond length": {"bar": "missed, with an error in a change of 2.7% among films, against a bar of 2% and 22% for predicting no change", "least_change_taken_as_resolved": "4%"}, "mean coordination number": {"bar": "missed, with an error in a change of 13% (15% among films), against a bar of 10% and 69% for predicting no change", "least_change_taken_as_resolved": "17%"}}}, "atoms_in_the_cell": {"Al": 6, "O": 65, "Si": 27, "Sr": 2}, "density_g_per_cm3": 2.471, "youngs_modulus_gpa": 74.294, "mean_coordination": 4.086, "mean_bond_length_angstrom": 1.717, "formation_energy_ev_per_atom": -3.034, "static_dielectric_constant": 4.875, "refractive_index": 1.504, "tauc_gap_ev": 6.955, "bulk_modulus_gpa": 41.277, "shear_modulus_gpa": 30.955, "electronic_dielectric_constant": 2.236, "hse06_gap_between_levels_at_gamma_ev": 6.289, "failures": [], "structure_from_the_learned_potential": {"cubic_cell_side_angstrom": 11.32, "positions_angstrom": {"Al": [[0.015, 2.782, 4.637], [2.354, 0.005, 4.098], [0.858, 10.577, 11.214], [1.413, 9.202, 6.407], [0.336, 2.158, 10.552], [10.799, 7.401, 8.242]], "O": [[10.193, 1.733, 9.748], [10.484, 7.543, 3.428], [3.483, 1.698, 6.721], [4.286, 8.07, 9.018], [0.999, 9.603, 1.313], [2.044, 3.818, 1.963], [4.312, 1.294, 9.979], [0.017, 8.829, 7.368], [7.745, 0.825, 3.414], [2.153, 4.843, 6.402], [3.699, 1.215, 4.173], [3.141, 11.021, 8.302], [0.878, 6.591, 5.119], [0.9, 0.397, 3.332], [0.101, 5.938, 7.566], [6.67, 7.223, 8.879], [11.174, 2.6, 2.648], [6.302, 9.418, 10.41], [8.643, 6.259, 10.155], [5.52, 8.468, 6.82], [7.491, 2.1, 8.352], [1.823, 7.757, 2.926], [8.009, 3.293, 4.236], [11.211, 5.149, 2.454], [3.725, 3.51, 11.303], [0.133, 3.624, 0.16], [5.992, 2.307, 0.393], [10.004, 1.65, 4.787], [9.284, 0.131, 7.871], [8.703, 8.712, 11.22], [2.492, 10.803, 10.743], [3.846, 6.056, 4.531], [0.486, 0.946, 0.659], [10.835, 7.609, 9.976], [8.778, 5.666, 3.293], [10.95, 10.548, 9.976], [9.029, 7.247, 7.719], [1.728, 1.73, 9.604], [4.17, 3.728, 5.395], [2.843, 8.32, 6.804], [5.607, 3.549, 9.407], [5.023, 6.986, 2.431], [3.473, 8.562, 1.036], [0.587, 9.145, 4.829], [6.795, 10.81, 7.637], [9.916, 0.079, 2.205], [3.09, 10.09, 3.084], [7.66, 4.835, 8.213], [7.947, 3.582, 10.518], [4.75, 10.795, 6.045], [7.374, 4.104, 1.778], [4.48, 4.409, 2.436], [11.028, 4.266, 5.456], [7.706, 1.24, 5.953], [8.373, 11.137, 10.239], [1.682, 2.483, 4.951], [8.461, 1.843, 1.088], [7.448, 10.635, 1.278], [7.05, 9.788, 5.179], [3.198, 5.944, 0.786], [2.181, 10.84, 5.873], [9.823, 6.743, 1.037], [5.386, 7.129, 11.196], [4.335, 6.12, 7.063], [6.348, 5.287, 3.973]], "Si": [[8.423, 1.786, 4.626], [8.39, 0.492, 1.94], [7.446, 3.001, 0.604], [5.668, 7.996, 9.865], [3.629, 5.206, 5.91], [4.904, 5.673, 3.378], [6.089, 9.921, 6.448], [10.047, 6.269, 2.523], [2.873, 0.592, 9.672], [8.026, 6.376, 8.667], [7.811, 0.77, 7.5], [7.694, 9.939, 11.066], [0.462, 3.863, 1.688], [7.207, 3.532, 9.069], [3.253, 2.389, 5.259], [4.249, 7.161, 1.006], [11.291, 0.947, 2.206], [2.306, 9.06, 2.059], [3.364, 4.407, 1.263], [0.667, 7.744, 4.044], [7.621, 4.555, 3.315], [9.566, 7.357, 10.903], [4.879, 2.665, 10.564], [4.192, 7.722, 7.416], [0.631, 5.374, 6.18], [3.436, 0.102, 6.796], [9.788, 0.213, 9.473]], "Sr": [[9.401, 9.122, 5.861], [5.52, 10.776, 3.488]]}}, "structure_relaxed_by_dft": {"cubic_cell_side_angstrom": 11.28, "positions_angstrom": {"Al": [[0.017, 2.733, 4.63], [2.348, 11.273, 4.081], [0.831, 10.514, 11.159], [1.412, 9.181, 6.382], [0.384, 2.158, 10.5], [10.755, 7.391, 8.211]], "O": [[10.179, 1.76, 9.724], [10.468, 7.557, 3.41], [3.517, 1.689, 6.687], [4.257, 8.055, 8.982], [0.971, 9.546, 1.305], [2.034, 3.831, 2.05], [4.332, 1.223, 10.024], [11.275, 8.798, 7.305], [7.708, 0.829, 3.403], [2.143, 4.811, 6.399], [3.704, 1.198, 4.133], [3.215, 10.956, 8.268], [0.861, 6.529, 5.073], [0.89, 0.384, 3.325], [0.092, 5.921, 7.541], [6.664, 7.274, 8.842], [11.124, 2.584, 2.641], [6.219, 9.44, 10.392], [8.603, 6.236, 10.109], [5.496, 8.42, 6.76], [7.409, 2.097, 8.334], [1.853, 7.684, 2.88], [7.983, 3.294, 4.223], [11.142, 5.146, 2.428], [3.667, 3.419, 0.055], [0.201, 3.616, 0.161], [5.983, 2.324, 0.458], [9.957, 1.617, 4.774], [9.238, 0.18, 7.843], [8.625, 8.708, 11.14], [2.468, 10.69, 10.68], [3.817, 6.056, 4.535], [0.509, 0.933, 0.644], [10.783, 7.604, 9.947], [8.753, 5.702, 3.35], [10.874, 10.515, 9.937], [8.996, 7.205, 7.668], [1.764, 1.683, 9.555], [4.173, 3.719, 5.365], [2.819, 8.263, 6.765], [5.54, 3.533, 9.426], [5.005, 6.976, 2.424], [3.459, 8.526, 0.987], [0.656, 9.106, 4.781], [6.758, 10.757, 7.61], [9.882, 0.064, 2.168], [3.076, 10.043, 3.053], [7.561, 4.835, 8.176], [7.904, 3.595, 10.48], [4.761, 10.744, 5.971], [7.382, 4.166, 1.78], [4.489, 4.395, 2.457], [10.98, 4.218, 5.442], [7.625, 1.261, 5.931], [8.313, 11.157, 10.202], [1.686, 2.447, 4.934], [8.462, 1.886, 1.113], [7.404, 10.628, 1.274], [7.07, 9.731, 5.14], [3.201, 5.897, 0.777], [2.193, 10.801, 5.857], [9.723, 6.761, 1.048], [5.389, 7.094, 11.146], [4.331, 6.076, 7.067], [6.33, 5.305, 4.004]], "Si": [[8.379, 1.782, 4.618], [8.361, 0.514, 1.932], [7.435, 3.037, 0.626], [5.636, 8.003, 9.833], [3.618, 5.18, 5.905], [4.889, 5.674, 3.39], [6.093, 9.867, 6.399], [9.998, 6.279, 2.52], [2.902, 0.536, 9.644], [7.976, 6.363, 8.624], [7.755, 0.776, 7.474], [7.628, 9.951, 11.016], [0.464, 3.854, 1.7], [7.133, 3.529, 9.045], [3.262, 2.373, 5.223], [4.241, 7.126, 0.989], [11.258, 0.936, 2.186], [2.301, 9.014, 2.024], [3.351, 4.372, 1.304], [0.711, 7.698, 4.011], [7.604, 4.579, 3.334], [9.499, 7.356, 10.86], [4.853, 2.623, 10.588], [4.174, 7.686, 7.385], [0.619, 5.331, 6.162], [3.469, 0.092, 6.758], [9.737, 0.253, 9.435]], "Sr": [[9.364, 8.869, 5.682], [5.506, 10.732, 3.424]]}}, "run_times": ["melt and quench on the learned potential PET-MAD-S 1.6 (with VASP's single points, to correct its pressure), 6 runs (97 to 102 atoms): 6,023 to 7,914 s each on 4 vCPUs (AMD EPYC).", "r²SCAN+rVV10 relaxation in VASP, 6 runs (97 to 102 atoms): 330 to 1,277 s each on 16 vCPUs (AMD EPYC).", "r²SCAN response to a field in VASP, 4 runs (100 to 102 atoms): 683 to 3,216 s each on 16 vCPUs (AMD EPYC, Intel Xeon).", "r²SCAN+rVV10 force constants in VASP, 4 runs (100 to 102 atoms): 609 to 1,008 s each on 16 vCPUs (AMD EPYC).", "r²SCAN+rVV10 elastic constants in VASP, 5 runs (100 to 102 atoms): 735 to 2,408 s each on 16 vCPUs (AMD EPYC, Intel Xeon).", "HSE06 levels in VASP, 4 runs (100 to 102 atoms): 169 to 214 s each on 16 vCPUs (AMD EPYC).", "r²SCAN optical spectrum in VASP, 4 runs (100 to 102 atoms): 402 to 1,119 s each on 16 vCPUs (AMD EPYC).", "r²SCAN response to a field in VASP (again, by damped steps, as the Born charges had missed their sum rule), 2 runs (102 atoms): 1,394 to 2,689 s each on 16 vCPUs (AMD EPYC, Intel Xeon).", "r²SCAN+rVV10 elastic constants in VASP, with no result: 1,082 s on 16 vCPUs (AMD EPYC)."]}